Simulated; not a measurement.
{"formula": "La6Au2S", "space_group": "P2_1/c", "property": "magnetic ground state among collinear orders", "method": {"name": "r²SCAN", "program": "dft", "known_error": "On metals with no moment on V to Ni or in an f shell in our tests, it told rightly whether a magnet has a net moment or is an antiferromagnet in 4 of 7, gave moments to 7 of 18 that have no magnetic order, and made weak magnets' moments several times too large. Its competing phases and elements may have used any of our builds. Put on one zero, their energies agreed within 0.13 meV per atom in nine of ten, but about one magnetic run in fifty ended in another state."}, "notes": ["The moments are spins alone, and a site's is that within a sphere whose radius is about 0.4 of its atom's shortest bond.", "A label such as La1 counts that element's sites, in the structure's order.", "The values with spin–orbit coupling rest on a further run, with no atom moved and the spins started along c. All the others leave it out.", "The polarisation is averaged over about 0.1 eV."], "caution": "Some of these results are doubtful; see the notes after them.", "structure": {"cell": {"a": 7.034, "b": 7.675, "c": 12.666, "beta": 121.26}, "sites": [["La", "4e", 0.0987, 0.0347, 0.2519], ["La", "4e", 0.2385, 0.6709, 0.0661], ["La", "4e", 0.404, 0.1908, 0.0707], ["Au", "4e", 0.3284, 0.1147, 0.7636], ["S", "2a", 0, 0, 0]], "relaxed_in": "r²SCAN", "starting_structure": "a calculated one from the Alexandria database"}, "values": {"magnetic_order": "ferromagnetic", "kind_of_order_is_decided_in_this_method": false, "net_moment_μB_per_formula_unit": 1.51, "magnetisation_T": 0.06, "site_moments_μB": {"La1": 0.08, "La2": 0.09, "La3": 0.05}, "spin_polarisation_at_fermi_level_percent": 5, "with_spin_orbit": {"net_spin_moment_μB_per_formula_unit": 1.54}, "without_it_on_the_same_k_points": {"net_spin_moment_μB_per_formula_unit": 1.53}, "list_of_orders": [{"order": "parallel spins", "energy_meV_per_magnetic_atom": 0}, {"order": "no moments", "energy_meV_per_magnetic_atom": 19.6}]}, "ground_state": {"method": "r²SCAN", "program": "dft", "energy_above_hull_meV_per_atom": 55}, "notes_on_the_results": {"notes": ["By their coarse meshes of k-points, the list's energies can be several meV off.", "The magnetic order is undecided, since a rougher run with opposed spins, which are slight within the atomic spheres, ended near or below parallel spins and wasn't followed up. The values are for the lowest of the other states. The pairs that S bridges at over 140° are La–S–La at 5.79 Å (180°) and 5.81 Å (180°). DFT often gives a metal weak moments that the real one lacks, so this one's may not be real.", "No state is clearly lower than this one, of those found from seven collinear starts. The list's distances and energies, per La, are from rougher runs with fewer k-points, on the structure relaxed from parallel spins. With the two compared states relaxed and with the full k-points, the best other state lies 17.2 meV per La higher. Most of the moment lies outside the spheres of the atoms that count as magnetic, so these energies aren't couplings between those atoms' spins. One rougher run, whose opposed spins are slight within the atomic spheres, ended 1.3 meV per La below parallel spins, and isn't counted among the other states. So parallel spins may lead by less or not at all."]}}